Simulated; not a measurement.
{"material": "amorphous SiO₂/largely crystalline HfO₂ with an oxide layer of 50% Mo and 50% Ta", "family": "dipole layers between amorphous silica and largely crystalline hafnia", "design": {"dopant": "Mo", "codopant": "Ta", "share": 50}, "added_cations_1e14_per_cm2": {"Mo": 3.63, "Ta": 3.63}, "method": "Learned potentials made this structure. NEP89 quenched the two films, and PET-MAD relaxed them, and then, with every mass set to 25 u, melted the middle of the stack at 5000 K, held it at 3200 K for 4.5 ps, cooled it to 1400 K in 9 ps and then to 100 K, and relaxed it. r²SCAN at 500 eV (PAW, Γ point, dipole correction) then relaxed it for up to 12 steps, towards 0.12 eV/Å. Atoms tagged 0 stayed where the potentials put them, and those tagged 2 moved as one body. The undoped stacks' and crystalline oxides' values were calculated beforehand in the DFT code, with the same PAW files. A threshold shift is the vacuum step of a blank, which is the same stack with a layer of HfO₂, less this stack's.", "check_against_measurements": "This method missed its check: for six elements, differences between mean shifts were 0.32 V off, where 0.25 was allowed and predicting no change gives 0.44. That supports a large change's direction, and not its size. The other quantities are unchecked. No measured shift was compared for Mo.", "limits": "There is no silicon channel, gate metal or fixed charge, and the layer was put at the interface by hand. The potentials have no explicit long-range electrostatics. PET-MAD's energies favour large dipoles more than r²SCAN's do, so it probably exaggerates differences between layers. The slab's free faces can set its gap. The melt's height is fixed by an assumed volume for each oxide, which the added thickness mostly repeats.", "note": "This is one small glass. Its step scatters from glass to glass by 0.6 to 1.2 V, depending on the layer, so only the mean of many is a prediction. A state's shares are as the DFT code divides it among the atoms, and another division would give other shares.", "zero_of_the_shifts": "The blank only adds HfO₂ to HfO₂, which should shift nothing, yet its vacuum step lies 0.26 ± 0.05 V from that of the stack with no layer, for an unknown cause. So the zero of these shifts is unsure by about that much, and those from the blank were mostly more negative than the measured ones.", "threshold_shift_of_all_cells_V": {"mean": -0.344, "standard_error": 0.074, "cells": 125, "mean_from_the_stack_with_no_layer": -0.078}, "r2SCAN": {"vacuum_step_hafnia_less_silica_eV": 0.418, "slab_gap_eV": 2.697, "highest_filled_state_shares": {"O": 0.96, "Si": 0.0, "Hf": 0.04, "Mo": 0.0, "Ta": 0.0}, "lowest_empty_state_shares": {"O": 0.38, "Si": 0.01, "Hf": 0.02, "Mo": 0.57, "Ta": 0.01}, "threshold_shift_V": -1.384, "largest_force_left_eV_per_angstrom": 0.246, "dopants": {"Mo": {"effective_coordination_number": 3.98, "oxygen_bond_angstrom": 1.793, "share_of_its_oxygens_on_Si": 0.17, "share_of_its_oxygens_on_Hf": 0.33}, "Ta": {"effective_coordination_number": 5.36, "oxygen_bond_angstrom": 1.941, "share_of_its_oxygens_on_Si": 0.3, "share_of_its_oxygens_on_Hf": 0.35}}, "Si_O_Si_bridges": 43, "oxygens_on_one_Si": 9, "O_O_bonds": 0}, "HSE06_on_that_structure": {"vacuum_step_hafnia_less_silica_eV": 0.377, "slab_gap_eV": 3.762}, "structure_from_the_learned_potentials": {"cell_angstrom": [10.5, 10.5, 30.0], "elements": "O Si Si Si O O O Si O O O O O O O Si O O Si Si O O Si O O Si O O Si O Si O Si O Si O O O Si O O O O O Si Si O O O Si O O O O Si O O Si O O O O O Si O Si O Si Si Si O O O O Hf O O O Hf Hf O Hf O Hf Hf O O Hf O O O O Hf O O O O Hf Hf O O O Hf O O Hf O O O O Hf O Hf Hf O O Hf Hf Hf O O O O O O O O O Hf O O Hf Hf Hf Hf O O O O Hf O O O O O O Mo O O O O O O O Ta O O Mo O O O Ta O O O O O Ta Mo O O Ta Mo O", "tags": "000101011001010100111011011100010111100000010000100101010111101011000101121212111112222212121112122222221121222112121211212212111121221211222111111111111111111111111111111111", "positions_angstrom": [[7.743, 0.365, 5.428], [9.655, 6.299, 8.047], [7.18, 1.645, 6.304], [8.528, 6.478, 10.833], [1.966, 5.513, 5.631], [2.42, 3.339, 9.498], [10.245, 7.582, 7.262], [1.413, 9.624, 10.046], [10.29, 9.531, 10.009], [6.762, 8.245, 5.234], [7.498, 1.3, 7.882], [0.174, 3.031, 10.56], [8.402, 5.485, 7.397], [6.197, 3.866, 13.773], [0.429, 5.288, 7.969], [9.378, 1.124, 13.115], [3.124, 0.401, 6.655], [3.268, 7.054, 7.393], [2.229, 8.957, 12.927], [3.194, 4.208, 11.952], [7.109, 5.694, 10.67], [9.973, 4.476, 5.677], [5.48, 5.764, 10.855], [5.299, 6.633, 12.171], [5.882, 6.712, 7.221], [0.31, 4.362, 11.614], [8.495, 7.998, 11.463], [7.529, 9.948, 9.891], [1.796, 0.036, 7.525], [5.55, 1.588, 6.104], [4.544, 6.226, 7.98], [2.639, 0.041, 13.057], [3.195, 3.532, 8.071], [9.154, 6.87, 9.412], [10.438, 4.234, 14.715], [10.43, 2.886, 15.627], [0.265, 3.952, 13.158], [1.057, 1.199, 8.419], [6.973, 10.341, 8.43], [4.412, 6.795, 5.095], [4.245, 4.676, 7.597], [9.366, 8.758, 5.243], [4.045, 2.17, 8.18], [4.549, 4.4, 11.042], [7.913, 9.271, 5.823], [8.308, 4.665, 6.0], [7.144, 5.593, 5.196], [2.264, 9.379, 8.57], [3.546, 8.138, 13.307], [2.872, 6.86, 5.815], [5.365, 10.351, 8.072], [4.8, 6.452, 9.545], [7.734, 9.245, 7.472], [1.784, 0.835, 10.66], [6.051, 6.814, 5.61], [2.842, 2.62, 12.244], [7.751, 3.126, 5.974], [8.806, 9.485, 10.819], [10.026, 9.25, 16.395], [0.45, 1.44, 12.783], [1.97, 8.783, 11.289], [1.903, 3.441, 7.059], [9.622, 5.436, 11.424], [0.908, 4.65, 6.536], [1.827, 4.933, 11.396], [1.951, 1.29, 12.346], [0.64, 10.018, 6.554], [0.274, 8.526, 6.063], [4.538, 0.976, 7.222], [1.283, 2.205, 9.696], [1.712, 7.989, 5.425], [8.88, 0.118, 11.94], [1.654, 1.042, 17.269], [2.19, 5.798, 23.084], [4.725, 2.349, 20.688], [10.163, 2.303, 22.877], [1.394, 3.984, 17.515], [2.191, 9.299, 23.087], [10.105, 2.236, 20.864], [4.714, 5.852, 20.775], [6.03, 6.698, 14.853], [9.891, 5.83, 20.819], [3.754, 2.891, 18.864], [3.656, 9.298, 24.484], [6.321, 0.555, 23.382], [7.436, 2.306, 23.085], [4.908, 5.804, 22.9], [6.321, 7.553, 23.383], [0.875, 2.391, 19.311], [4.951, 0.552, 24.857], [0.973, 8.44, 13.788], [7.766, 4.055, 24.901], [7.13, 0.277, 19.336], [6.119, 4.0, 21.192], [9.037, 3.36, 18.274], [7.433, 9.304, 23.088], [0.638, 0.508, 21.321], [3.656, 2.297, 24.484], [8.913, 2.303, 24.465], [10.205, 7.553, 24.832], [7.765, 0.556, 24.9], [10.162, 5.802, 22.877], [3.655, 5.798, 24.482], [4.908, 9.303, 22.901], [3.544, 4.184, 20.956], [9.967, 9.34, 20.691], [2.508, 7.547, 24.901], [5.826, 9.184, 19.417], [2.508, 4.048, 24.9], [4.952, 7.549, 24.858], [1.076, 0.548, 23.365], [1.322, 7.169, 17.05], [1.835, 7.562, 19.297], [1.076, 4.048, 23.363], [3.581, 0.693, 20.671], [2.508, 0.548, 24.905], [7.454, 4.158, 19.488], [8.913, 5.802, 24.465], [2.053, 4.097, 19.546], [8.816, 3.948, 20.927], [10.206, 4.05, 24.833], [0.84, 7.589, 21.213], [10.204, 0.553, 24.833], [4.952, 4.052, 24.859], [8.385, 9.195, 19.332], [4.909, 2.305, 22.902], [6.058, 0.603, 21.173], [7.52, 9.086, 15.139], [4.464, 9.459, 20.805], [0.565, 9.024, 19.125], [2.191, 2.297, 23.087], [7.304, 7.512, 19.664], [1.076, 7.549, 23.363], [8.912, 9.302, 24.465], [4.974, 2.752, 17.284], [7.435, 5.803, 23.086], [8.503, 5.878, 19.279], [8.795, 7.556, 21.109], [7.766, 7.552, 24.899], [6.321, 4.054, 23.383], [10.161, 9.303, 22.877], [3.439, 6.589, 15.515], [9.455, 0.939, 17.417], [3.114, 9.307, 18.527], [8.474, 2.445, 13.277], [7.144, 7.432, 17.499], [0.429, 7.993, 15.63], [2.326, 9.39, 15.789], [9.64, 7.019, 15.183], [6.654, 3.712, 16.438], [3.089, 5.762, 18.485], [1.1, 5.216, 15.24], [3.824, 4.043, 16.321], [8.742, 0.898, 20.394], [8.383, 0.148, 16.083], [4.35, 0.975, 16.671], [9.445, 0.314, 14.478], [2.932, 10.362, 17.082], [6.978, 10.459, 17.355], [5.991, 5.686, 19.268], [6.046, 7.425, 21.296], [4.371, 6.554, 13.874], [6.256, 2.338, 19.031], [4.91, 8.824, 16.391], [8.82, 4.635, 14.779], [0.851, 4.045, 21.268], [3.519, 4.947, 13.358], [0.011, 2.518, 17.532], [7.449, 3.359, 14.779], [3.512, 7.576, 20.555], [7.322, 1.568, 15.35], [2.51, 5.354, 16.652], [6.387, 8.054, 16.062], [0.81, 5.786, 19.423]]}, "structure_after_r2SCAN": {"cell_angstrom": [10.5, 10.5, 30.0], "elements": "O Si Si Si O O O Si O O O O O O O Si O O Si Si O O Si O O Si O O Si O Si O Si O Si O O O Si O O O O O Si Si O O O Si O O O O Si O O Si O O O O O Si O Si O Si Si Si O O O O Hf O O O Hf Hf O Hf O Hf Hf O O Hf O O O O Hf O O O O Hf Hf O O O Hf O O Hf O O O O Hf O Hf Hf O O Hf Hf Hf O O O O O O O O O Hf O O Hf Hf Hf Hf O O O O Hf O O O O O O Mo O O O O O O O Ta O O Mo O O O Ta O O O O O Ta Mo O O Ta Mo O", "tags": "000101011001010100111011011100010111100000010000100101010111101011000101121212111112222212121112122222221121222112121211212212111121221211222111111111111111111111111111111111", "positions_angstrom": [[7.743, 0.365, 5.428], [9.655, 6.299, 8.047], [7.18, 1.645, 6.304], [8.535, 6.431, 10.855], [1.966, 5.513, 5.631], [2.414, 3.33, 9.49], [10.245, 7.582, 7.262], [1.445, 9.59, 10.068], [10.324, 9.467, 9.999], [6.762, 8.245, 5.234], [7.498, 1.3, 7.882], [0.193, 2.989, 10.594], [8.402, 5.485, 7.397], [6.205, 3.634, 13.791], [0.429, 5.288, 7.969], [9.438, 0.98, 13.155], [3.124, 0.401, 6.655], [3.268, 7.054, 7.393], [2.315, 8.914, 12.948], [3.236, 4.166, 12.025], [7.103, 5.676, 10.677], [9.973, 4.476, 5.677], [5.467, 5.741, 10.888], [5.291, 6.561, 12.228], [5.882, 6.712, 7.221], [0.31, 4.303, 11.68], [8.506, 7.962, 11.453], [7.556, 9.924, 9.872], [1.796, 0.036, 7.525], [5.55, 1.588, 6.104], [4.544, 6.226, 7.98], [2.732, 0.001, 13.058], [3.195, 3.532, 8.071], [9.166, 6.822, 9.427], [10.367, 4.007, 14.78], [10.37, 2.632, 15.655], [0.186, 3.839, 13.197], [1.057, 1.199, 8.419], [6.973, 10.341, 8.43], [4.412, 6.795, 5.095], [4.245, 4.676, 7.597], [9.366, 8.758, 5.243], [4.045, 2.17, 8.18], [4.536, 4.372, 11.029], [7.913, 9.271, 5.823], [8.308, 4.665, 6.0], [7.144, 5.593, 5.196], [2.264, 9.379, 8.57], [3.634, 8.122, 13.362], [2.872, 6.86, 5.815], [5.365, 10.351, 8.072], [4.81, 6.432, 9.548], [7.734, 9.245, 7.472], [1.801, 0.797, 10.66], [6.051, 6.814, 5.61], [2.874, 2.565, 12.238], [7.751, 3.126, 5.974], [8.834, 9.437, 10.805], [9.991, 9.007, 16.409], [0.504, 1.338, 12.825], [2.044, 8.762, 11.293], [1.903, 3.441, 7.059], [9.634, 5.386, 11.435], [0.908, 4.65, 6.536], [1.835, 4.868, 11.503], [2.003, 1.23, 12.367], [0.64, 10.018, 6.554], [0.274, 8.526, 6.063], [4.538, 0.976, 7.222], [1.298, 2.18, 9.72], [1.712, 7.989, 5.425], [8.934, 0.08, 11.902], [1.58, 0.789, 17.365], [2.122, 5.528, 23.199], [4.663, 2.09, 20.797], [10.095, 2.033, 22.992], [1.347, 3.744, 17.574], [2.123, 9.029, 23.202], [10.046, 1.988, 20.973], [4.64, 5.6, 20.899], [5.915, 6.736, 15.07], [9.826, 5.549, 20.924], [3.676, 2.647, 18.966], [3.588, 9.027, 24.599], [6.253, 0.284, 23.497], [7.368, 2.036, 23.2], [4.84, 5.534, 23.015], [6.253, 7.282, 23.498], [0.763, 2.168, 19.368], [4.883, 0.281, 24.972], [1.047, 8.402, 13.774], [7.699, 3.784, 25.016], [7.056, 0.049, 19.361], [6.059, 3.703, 21.301], [8.967, 3.21, 18.267], [7.365, 9.034, 23.202], [0.497, 0.226, 21.405], [3.588, 2.027, 24.599], [8.845, 2.033, 24.58], [10.137, 7.283, 24.947], [7.697, 0.285, 25.015], [10.094, 5.532, 22.992], [3.587, 5.528, 24.597], [4.84, 9.033, 23.016], [3.472, 3.942, 21.043], [9.961, 8.996, 20.816], [2.44, 7.277, 25.016], [5.746, 8.94, 19.487], [2.44, 3.778, 25.015], [4.884, 7.279, 24.972], [1.008, 0.278, 23.48], [1.26, 6.953, 17.096], [1.786, 7.29, 19.381], [1.008, 3.778, 23.477], [3.526, 0.44, 20.818], [2.44, 0.277, 25.02], [7.399, 3.889, 19.608], [8.845, 5.532, 24.58], [1.98, 3.845, 19.617], [8.767, 3.715, 21.029], [10.139, 3.779, 24.948], [0.795, 7.336, 21.313], [10.136, 0.282, 24.948], [4.884, 3.781, 24.973], [8.299, 9.006, 19.58], [4.841, 2.034, 23.016], [6.013, 0.337, 21.236], [7.478, 8.853, 15.124], [4.43, 9.202, 20.916], [0.459, 8.692, 19.185], [2.123, 2.026, 23.201], [7.247, 7.265, 19.801], [1.008, 7.279, 23.477], [8.844, 9.032, 24.58], [4.876, 2.581, 17.377], [7.367, 5.533, 23.2], [8.423, 5.622, 19.403], [8.74, 7.265, 21.237], [7.698, 7.282, 25.014], [6.253, 3.783, 23.498], [10.093, 9.032, 22.992], [3.23, 6.438, 15.468], [9.299, 0.742, 17.424], [2.998, 9.121, 18.648], [8.509, 2.267, 13.371], [7.035, 7.231, 17.653], [0.514, 7.852, 15.624], [2.263, 9.194, 15.86], [9.848, 6.838, 14.967], [6.59, 3.421, 16.454], [3.009, 5.549, 18.555], [1.058, 4.927, 15.32], [3.802, 3.916, 16.391], [8.564, 0.94, 20.302], [8.384, -0.112, 16.004], [4.284, 0.804, 16.794], [9.505, 0.061, 14.452], [2.88, 10.138, 17.183], [6.996, 9.892, 17.333], [5.92, 5.402, 19.4], [5.972, 7.188, 21.404], [4.393, 6.515, 13.989], [6.176, 2.089, 19.049], [4.723, 8.706, 16.599], [8.766, 4.433, 14.895], [0.799, 3.777, 21.362], [3.626, 4.838, 13.425], [-0.09, 2.302, 17.59], [7.422, 3.127, 14.832], [3.458, 7.323, 20.646], [7.294, 1.288, 15.361], [2.428, 5.16, 16.71], [6.315, 8.12, 16.341], [0.739, 5.53, 19.513]]}, "run_times": ["melt and quench of 2 cells with the learned potential PET-MAD, 64 runs (174 atoms): 3,138 to 5,772 s each on 4 vCPUs (AMD EPYC, Intel Xeon).", "r²SCAN relaxation, 128 runs (174 atoms): 139 to 947 s each on 16 vCPUs (AMD EPYC, Intel Xeon).", "HSE06 single point, 4 runs (174 atoms): 534 to 1,585 s each on 16 vCPUs (AMD EPYC, Intel Xeon)."]}